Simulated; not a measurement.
{"formula": "FeF2", "space_group": "P4_2/mnm", "property": "the elastic constants, and the bulk, shear and Young's moduli", "method": {"name": "small strains, starting from the crystal as relaxed in LAK", "program": "VASP 6.6.1", "run_in": "LAK", "as_run": ["VASP strained the relaxed crystal, in LAK."], "in_general": "The cell is strained slightly along each independent direction, its atoms are relaxed, and the elastic constants are read from the stresses, in the ground state's own method and magnetic order. The moduli are Hill's means for a dense polycrystal at 0 K. They say how a perfect crystal gives at first, and nothing of when it yields or breaks. Our DFT code, VASP or ABINIT gives the forces and stresses, and our own scripts fit the constants to them. Outside our DFT code they also relax the atoms, and they correct VASP's stress for its cutoff."}, "notes": ["VASP strained the relaxed crystal, in LAK."], "structure": {"cell": {"a": 4.667, "c": 3.376}, "sites": [["Fe", "2a", 0, 0, 0], ["F", "4f", 0.301, 0.301, 0]], "relaxed_in": "LAK", "starting_structure": "a measured one from the Crystallography Open Database"}, "values": {"bulk_modulus_in_GPa": 113, "shear_modulus_in_GPa": 38, "Young's_modulus_in_GPa": 102}, "notes_on_the_results": {"notes": ["Elastic constants in GPa (atoms relaxed under strains of about 1%, x along a and y in the plane of a and b): C₁₁ = 135, C₁₂ = 98.7, C₁₃ = 90.8, C₃₃ = 191, C₄₄ = 34.8, C₆₆ = 80.9.", "A polycrystal, by Hill's mean: bulk modulus 113 GPa, shear modulus 37.8 GPa, Young's modulus 102 GPa, Poisson's ratio 0.35."]}, "run_times": {"this_calculation": ["The learned potential PET-OMat, finite-difference Hessian to precondition DFT's relaxation, 5 runs (6 atoms): 8 to 10 s each on 4 vCPUs (Intel Xeon), summing to 47 s.", "VASP, LAK relaxation in a fixed cell for the elastic constants, 5 runs (6 atoms, 216 k-points, spin-polarised): from 95 s (1 step) to 8.2 min (4 steps) on 16 vCPUs, summing to 22 min.", "Together these used 6.0 vCPU-hours."]}}